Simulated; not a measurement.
{"step": "SiClOH* → SiOH* + Cl*", "face": "tetragonal WSi₂(112)", "about": "Part of a network of reactions for the thermal atomic layer deposition of WSi2 on itself. The slab was cut from the crystal at rev-vdW-DF2's lattice (a = 3.226, c = 7.858 Å), and is 8.4 Å thick, with its lowest 57% of atoms held and Si outermost. In rev-vdW-DF2 it had the lowest surface energy of 19 endings of 9 low-index faces that aren't polar, each in its smallest cell, at chemical potentials midway between those of the film's equilibria with its two neighbouring solids. In rev-vdW-DF2's tests of this slab with Cl, CO and an adatom, a finer k-mesh than the energies' moved an energy of adsorption by up to 0.005 eV (0.3%), a wider cell (where the site was the same) by 0.04 eV (2.4%), and more held layers by 0.09 eV (5.5%), where the percentages are of those energies' mean size. Its outer atoms shift off their symmetric places, in patterns that lie within 0.02 eV a cell of one another. The film is taken to be this form of the crystal, though it may grow in another, or be amorphous.", "method": "Plane-wave PAW DFT in our DFT code. rev-vdW-DF2 made the structures and vibrations, from starts that learned potentials proposed, and r²SCAN+rVV10, optB88-vdW and RPBE are single points on those structures. optB88-vdW is close kin to rev-vdW-DF2, so their agreement shows little, and RPBE has no dispersion, so it binds large fragments too weakly. A star marks what is adsorbed. Each fragment is alone in its cell on a clean face, where a film that grows is crowded and rough. Energies are electronic, with no zero-point energy unless they say so. The slab is W24Si60, with its lowest 48 atoms held, in a cell of 1.24 nm² by 25 Å, with a dipole correction. Its k-mesh is 2×2 shifted for structures and 3×3 for energies, which are extrapolated from a Gaussian smearing of 0.2 eV. Each energy had a search for lower electronic states. rev-vdW-DF2's also tested for a magnet, and the other methods have spin only where it found one. Wavenumbers are with the slab held still, so by the reduced mass the stretch of a bond to one of its atoms is too low, by up to about half where that atom is much the lighter. Reactants and products are each at their lowest found, and apart, from runs that aren't among those timed here. Atoms count as bonded within 1.22 times the sum of their covalent radii plus 0.1 Å, and hollows of different stacking aren't told apart.", "search": "The learned potential PET-MAD began 18 scans and 40 guesses with the bonds half made, and refined the lowest, which it also tried at 24 other places. Another learned potential climbed from 32 copies of the lowest tops. DFT tried 2 of the lowest paths, and a lower one may exist. Moves between sites and conformers are taken to be faster than the step. One calculator jumped between all these structures, which is the likely cause of any warning on its trajectory's energy.", "known_errors": ["Against 15 barriers of small molecules on Ru, Rh, Ir and NiAl, derived from measurements (three are those of functionals that match molecular beams, one of them RPBE), the mean absolute error was 0.41 eV (46% of the mean size) in rev-vdW-DF2, 0.50 (55%) in r²SCAN+rVV10, 0.35 (39%) in optB88-vdW and 0.16 (18%) in RPBE. On average rev-vdW-DF2 put the 7 from the gas 0.56 eV (77%) too low, the 5 splittings on the surface 0.29 eV (31%) too low and the 3 recombinations 0.28 eV (22%) too high. In rev-vdW-DF2, 29 differences between them of over 0.2 eV (0.87 on average) were 58% off, and 86% had the right sign. So rev-vdW-DF2 missed our pass mark (0.2 eV and 25%, with differences under 50% off and 85% right in sign). RPBE met it. Trends between faces are barely tested. No measured case had a halogen, a precursor or a large ligand, or was on Mo or a silicide.", "A random 162 steps were searched again on PET-MAD alone, about three times as hard and from another seed. In rev-vdW-DF2 its top was over 0.1 eV lower (about 14% of a typical barrier) in 24, and that much higher in 11. Only 10 of the lower ones were converged saddles that lead to the products, and those were at most 0.5 eV lower.", "As a test of the program alone, VASP made r²SCAN+rVV10 single points on the same structures for 1099 steps of smaller fragments without spin. Its barriers differed from our DFT code's by a mean 0.004 eV (0.6% of their mean size), and by at most 0.03."], "outcome": "The top is a saddle that was converged on DFT's forces, with a negative curvature along its mode. DFT relaxations from its two sides gave the structures before and after it. Those could stop at 0.05 eV/Å, so either may be a shelf and no true minimum.", "top_above_the_reactants_eV": {"rev-vdW-DF2": 0.35, "r²SCAN+rVV10": 0.4, "optB88-vdW": 0.38, "RPBE": 0.37, "range": "0.05 eV, 13% of their mean size (0.05 eV without RPBE)"}, "reaction_energy_eV": {"rev-vdW-DF2": -0.17, "r²SCAN+rVV10": -0.24, "optB88-vdW": -0.06, "RPBE": -0.23, "range": "0.18 eV, 103% of their mean size (0.18 eV without RPBE)", "signs": "agree"}, "rates": {"about": "By transition-state theory, at kT/h over the highest in free energy of the top and the two sides, with no tunnelling, diffusion or count of equivalent paths. Where two fragments meet, a constant is per site, and is to be multiplied by both coverages. The adsorbate's atoms vibrate harmonically on a rigid slab, with imaginary modes and those under 50 cm⁻¹ raised to that, which understates the entropy of what is loosely bound.", "°C": [200, 300, 400], "forward": {"rev-vdW-DF2_zero_point_change_to_the_top_eV": -0.03, "rev-vdW-DF2_prefactor_over_the_top_at_300_°C_per_s": "4.6e+12", "log10_rate_constant_per_s": {"rev-vdW-DF2": [9.3, 9.9, 10.3], "r²SCAN+rVV10": [8.7, 9.4, 9.9], "optB88-vdW": [8.9, 9.6, 10.1], "RPBE": [9.0, 9.7, 10.1], "range": [0.6, 0.5, 0.4], "range_without_RPBE": [0.6, 0.5, 0.4]}}, "backward": {"rev-vdW-DF2_zero_point_change_to_the_top_eV": 0.0, "rev-vdW-DF2_prefactor_over_the_top_at_300_°C_per_s": "2.7e+12", "log10_rate_constant_per_s": {"rev-vdW-DF2": [7.0, 7.9, 8.6], "r²SCAN+rVV10": [5.6, 6.8, 7.6], "optB88-vdW": [7.7, 8.5, 9.1], "RPBE": [6.0, 7.1, 7.9], "range": [2.1, 1.7, 1.5], "range_without_RPBE": [2.1, 1.7, 1.5]}}}, "in_rev-vdW-DF2": {"apart": {"SiClOH*": "Si to 1 Si and 1 W", "Cl*": "Cl to 1 Si", "SiOH*": "Si to 4 Si and 1 W"}, "along_the_path": {"before": {"eV_against_the_top_on_the_structures_mesh": -0.31, "parting_Si3–Cl4_Å": 2.12, "bonded": "Si to 1 Si and 1 W"}, "top": {"eV_against_the_top_on_the_structures_mesh": 0.0, "parting_Si3–Cl4_Å": 2.31, "bonded": "Si to 2 Si and 1 W; Cl to 1 Si"}, "after": {"eV_against_the_top_on_the_structures_mesh": -0.77, "parting_Si3–Cl4_Å": 3.67, "bonded": "Si to 2 Si and 1 W; Cl to 1 Si"}}, "at_the_top": {"bonds_to_the_slab_Å": {"Si3–Si(s)": [2.37, 2.78], "Si3–W(s)": [2.5], "Cl4–Si(s)": [2.58]}, "own_bonds_Å": {"O1–H2": 0.97, "O1–Si3": 1.66, "Si3–Cl4": 2.31}, "bader_charge_e": -0.26, "bader_charges_e": {"O1": -1.38, "H2": 0.58, "Si3": 1.21, "Cl4": -0.67}, "work_function_eV": {"clean": 4.63, "with_it": 4.59}, "d_band_centre_of_the_bonded_atoms_when_clean_eV": -0.31, "largest_move_of_a_slab_atom_Å": 0.43, "wavenumbers_cm-1": "72i 64 105 109 145 213 257 284 329 766 862 3689", "structure_Å": "O1 0.00 0.00 2.33; H2 -0.83 -0.37 2.68; Si3 0.86 -0.93 1.25; Cl4 0.49 -2.95 2.31; W(s) 0.71 -1.42 -1.19; Si(s) -0.10 0.95 -0.56; Si(s) 2.82 -0.04 0.27; Si(s) -0.48 -3.30 -0.07"}}, "notes_on_the_results": {"doubts": ["The minimum just after the top lies 0.31 eV below the products apart, so the way back from there is that much higher."]}, "run_times": ["a search for a fragment's poses with the learned potential PET-MAD (88 atoms): 496 s on 16 vCPUs (AMD EPYC).", "a search for a step's saddles with the learned potential PET-MAD (88 atoms): 1,029 s on 16 vCPUs (AMD EPYC).", "rev-vdW-DF2 search for a saddle and its ends in our DFT code, with the learned potential PET-MAD choosing the steps (88 atoms): 583 s on 16 vCPUs (AMD EPYC).", "rev-vdW-DF2 relaxation of a slab in our DFT code (84 atoms): 26 s on 16 vCPUs (AMD EPYC).", "rev-vdW-DF2 single point on a slab in our DFT code, with a search for lower electronic states, 3 runs (84 to 88 atoms): 16 to 361 s each on 16 vCPUs (AMD EPYC).", "r²SCAN+rVV10 single point on a slab in our DFT code, with a search for lower electronic states, 2 runs (84 to 88 atoms): 82 to 132 s each on 16 vCPUs (AMD EPYC).", "optB88-vdW single point on a slab in our DFT code, with a search for lower electronic states, 2 runs (84 to 88 atoms): 29 to 52 s each on 16 vCPUs (AMD EPYC).", "RPBE single point on a slab in our DFT code, with a search for lower electronic states, 2 runs (84 to 88 atoms): 19 to 50 s each on 16 vCPUs (AMD EPYC).", "searches for saddles and their ends with a learned potential, and not DFT (88 atoms): 31 s on one shared H100.", "rev-vdW-DF2 force constants of an adsorbate by finite differences in our DFT code (88 atoms): 364 s on 16 vCPUs (AMD EPYC)."]}